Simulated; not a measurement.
{"formula": "In4Se3S2", "space_group": "C2/m", "property": "Seebeck coefficient against doping and temperature", "of": {"carriers": "holes"}, "method": {"name": "Boltzmann equation at a constant relaxation time, on HSE06's bands with spin–orbit coupling, as our own script fitted them to its levels and r²SCAN's", "program": "The DFT code and BoltzTraP2 26.3.1", "known_error": "In our tests on five undoped semimetals at 300 K, it had the wrong sign in two, and missed the measured coefficients by 8 to 79 μV/K, while it gave another, Fe₂VAl, a false gap of about 1 eV. In later tests with the DFT code on ScAs and WSi₂, whose bands overlap by over 1 eV, it had the right signs, and missed their small coefficients by up to 7 μV/K. Our only test on a doped crystal whose bands overlap by over 0.1 eV in r²SCAN was Cu₃SbSe₄, which is really a semiconductor, and there it missed measured coefficients by up to 370 μV/K."}, "notes": ["Each mass is that of one parabolic band with as many holes and the same conductivity or Seebeck coefficient. Those are of the holes alone, and count the undoped crystal's own among them. The Seebeck mass is null where no such band was found.", "The values without an axis are for grains of all orientations side by side. In so low a symmetry the axes are the conductivity's principal ones, which are found anew at each doping and temperature.", "While one sign of carrier conducts, the coefficient depends on how the relaxation time changes with energy, and not on its length. The second set of values has scattering in proportion to the density of states, which in doped crystals missed measurements by more, nearly always falling short, and sometimes had the wrong sign. Among undoped semimetals it had the measured sign in CoSi, NbP, NbAs, TaAs and ScAs, but on r²SCAN's bands not in Fe₂VAl.", "Doping only moves the Fermi level in the static crystal's bands, which is crude at 10²¹ per cm³. Phonon drag and polarons are left out, and whether the crystal can be so doped or so heated isn't calculated."], "caution": "Some of these results are doubtful; see the notes after them.", "structure": {"cell": {"a": 13.276, "b": 3.928, "c": 9.777, "beta": 120.74}, "sites": [["In", "4i", 0.2048, 0, 0.3176], ["In", "4i", 0.3993, 0, 0.1067], ["Se", "2a", 0, 0, 0], ["Se", "4i", 0.1943, 0, 0.7908], ["S", "4i", 0.3886, 0, 0.6094]], "relaxed_in": "r²SCAN+rVV10", "starting_structure": "a calculated one from the Alexandria database"}, "values": {"seebeck_coefficient_microvolt_per_K": null}, "ground_state": {"method": "r²SCAN+rVV10", "program": "dft", "energy_above_hull_meV_per_atom": 57, "magnetic_order": "none"}, "notes_on_the_results": {"notes": ["The interpolation misses further points by about 16 meV, which is more than our check allows. So the figures are only a guide, and aren't counted as this crystal's values.", "The bands are r²SCAN's, corrected by a fit to HSE06's own levels at 53 k-points. Near the edges the fit misses a point that is left out of it by about 10 meV, on average.", "The bands have an overlap of 1.78 eV, against an overlap of 1.62 eV in r²SCAN with spin–orbit coupling. A narrow gap or an overlap can change much with the method, and these results with it. HSE06 was made self-consistent on a thin k-mesh, which can widen a narrow gap by about 0.05 eV.", "Within 0.3 eV of their top, the valence bands have maxima at a point near k = (0.01, 0.19, −0.5) (2 valleys). Here k is in the reciprocal axes of the conventional cell. Valleys with a barrier of under 15 meV between them count as one.", "BoltzTraP2 interpolated the bands from 634 k-points that symmetry leaves distinct, and misses further points in and around the overlap by about 16 meV.", "If the real crystal has a gap, even HSE06 may leave it too narrow or closed, since the structure was relaxed without one, which can move the bonds that set it.", "The undoped crystal's own electrons and holes change the coefficient by 10 μV/K or more up to 10²¹ per cm³ at 300 K, up to 10²¹ at 600 K and up to 10²¹ at 900 K, and the second set's often at heavier doping and lower temperature too. Those values, of which some even have their sign reversed, hang on the overlap, and on giving electrons and holes the same relaxation time.", "The undoped values hang on the overlap, and the coefficient above all on the assumption that electrons and holes have the same relaxation time. At 600 and 900 K the two sets disagree even in its sign, so the bands alone don't settle it.", "The highest power factor is sought among the dopings of 10¹⁷ to 10²¹ per cm³ that give the coefficient the carriers' own sign, and leave the Fermi level within 0.5 eV of the overlap. At 300 K it is still rising at one of those limits. At 600 and 900 K there is no such doping. At 300 K its coefficient is under 100 μV/K in size, so the carriers' own conduction of heat would leave a poor thermoelectric."]}, "run_times": {"this_property": ["r²SCAN single point (9 atoms, 48 k-points): 9 s on 4 vCPUs (AMD EPYC).", "r²SCAN single point (9 atoms, 432 k-points): 9 s on 16 vCPUs (AMD EPYC).", "r²SCAN single point with band energies (9 atoms, 200 k-points, bands at 283 k-points): 16 s on 16 vCPUs (AMD EPYC).", "r²SCAN+SOC single point with band energies, 11 runs (9 atoms, 240 k-points): from 16 s (bands at 13 k-points) to 41 s (bands at 131 k-points) on 16 vCPUs (AMD EPYC), summing to 5.5 min.", "Gaussian-process model of a hybrid's correction to the bands, 4 runs: 1 to 2 s each on 4 vCPUs (AMD EPYC), summing to 5 s.", "HSE06+SOC single point with band energies, 3 runs (9 atoms, 24 k-points, light settings): from 86 s (bands at 12 k-points) to 1.7 min (bands at 18 k-points) on 16 vCPUs (AMD EPYC), summing to 4.6 min.", "BoltzTraP2, band interpolation and Boltzmann transport (9 atoms, 6 bands, 634 irreducible k-points): 32 s on 4 vCPUs (AMD EPYC).", "BoltzTraP2, band interpolation and search for valleys (9 atoms, 6 bands, 634 irreducible k-points): 26 s on 4 vCPUs (AMD EPYC).", "Together these used 2.9 vCPU-hours."]}}